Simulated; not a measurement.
{"formula": "MgZn3", "space_group": "Pmmn", "property": "orbital make-up of the electronic states", "method": {"name": "r²SCAN, with Löwdin's projections of the states", "program": "our DFT code", "known_error": "In our tests on 61 crystals, our DFT code and VASP agreed within 0.05 eV on a centre and 1 point on a share nine times in ten, but another choice of orbitals often changes a share by 10 to 60% of itself, and typically moves a centre by 0.1 eV, or by 0.3 for an early metal's d and 0.7 for a metal's p."}, "notes": ["Our DFT code projects the states on free atoms' orbitals, made orthogonal by Löwdin's method, and our own script averages over energy, so counts and shares are approximate.", "A shell's centre is the mean energy of the middle 80% of its filled states, over all its element's atoms, and its marks are the means around their 10% and 90% points. Its count includes its share of the bonds, so a formally empty shell has one too.", "In our tests against measurement (in arXiv:1505.05245 and arXiv:2007.11150), r²SCAN put the d states of Zn and Cd 1.6 to 3.2 eV too high.", "Energies are from the Fermi level, and states are counted down to −17 eV. A shell may have gaps between its marks, so its centre is a mean and needn't be a level. Weight in a distant band can pull a mark far out, and the centre too.", "Densities of states are of both spins, and are converged to about 5%, except beside narrow peaks and in dips. Those at the Fermi level are averaged over about 0.1 eV, so beside a steep edge they take in its tail."], "caution": "Some of these results are doubtful; see the notes after them.", "structure": {"origin_choice": 2, "cell": {"a": 4.217, "b": 5.405, "c": 5.655}, "sites": [["Mg", "2a", 0.25, 0.25, 0.0974], ["Zn", "2b", 0.25, 0.75, 0.2493], ["Zn", "4e", 0.25, 0.5048, 0.6485]], "relaxed_in": "r²SCAN", "starting_structure": "a calculated one from the Alexandria database"}, "values": {"filled_shells": {"Zn 3d": {"electrons_per_atom": 10.0, "centre_eV": -7.86, "lower_mark_eV": -8.4, "upper_mark_eV": -7.3}}, "states_at_the_fermi_level_per_eV_per_atom": 0.24, "mean_states_per_eV_per_atom_in_ranges_from_the_fermi_level": {"−1.5 to 0 eV": 0.28, "−0.3 to 0 eV": 0.24, "0 to 0.3 eV": 0.24, "0 to 1.5 eV": 0.27}, "shares_at_the_fermi_level_percent": {"Zn 3d": 2, "the rest": 98}, "states_at_the_fermi_level_per_eV_per_atom_of_its_element": {"Zn 3d": 0.005}}, "ground_state": {"method": "r²SCAN", "program": "our DFT code", "energy_above_hull_meV_per_atom": 54, "magnetic_order": "none"}, "notes_on_the_results": {"notes": ["Within 1.5 eV of the Fermi level the density of states, per eV and atom and averaged over about 0.1 eV, is highest (0.36) at the lower end of that range. Within 1.5 eV of the Fermi level it is lowest (0.24) at −0.05 eV.", "The rest of the states lies in shells that aren't named, such as most elements' outer s, or in no orbital, as between the atoms. At the Fermi level it is so large that the named shells are a poor description. Most metals' empty p shells aren't projected on, so their neighbours' counts and shares take in part of that weight.", "The remaining notes are on the crystal's structure and ground state.", "Another structure of this formula, one from Alexandria in space group R-3m, lies 31 meV per atom below the crystal."]}, "run_times": {"this_property": ["Our DFT code, r²SCAN single point with density of states (8 atoms, 441 k-points, 2,304-point k-mesh for the density of states): 32 s on 16 vCPUs (Intel Xeon)."]}}